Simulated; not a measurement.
{"formula": "MnFeAl12", "space_group": "Amm2", "property": "core-level shift in X-ray photoemission", "of": {"line": "Al 2p", "reference": "aluminium, in space group 225"}, "method": {"name": "r²SCAN without spin–orbit coupling, with a core electron lifted to the Fermi level on one atom in a supercell of 56 atoms, and the valence electrons relaxed (ΔSCF). Our own script subtracts the reference crystal's result", "program": "VASP 6.6.1", "known_error": "Our only tests on magnets were ten lines of Fe, Co, Ni, NiO, Co₃Sn₂S₂, CuBi₂O₄ and VN (to which r²SCAN gives moments), of which divalent Cu's lay 1.5 eV below the measured one, and the others from 0.7 below to 0.4 above, while in ionic oxides without moments most lines were about 1 eV too high."}, "notes": ["The spins were started in the crystal's antiferromagnetic order. The reference, aluminium, is calculated with no moments allowed, so any shift includes what the moments themselves do.", "The sites of Al are numbered as the structure lists them, and a value without a site is the mean over its atoms.", "A positive shift is a higher binding energy than the reference's. The initial-state part is from the level's depth in the ground state, and the screening part is positive where the hole is screened less well than in the reference. Satellites, vibrations and surfaces are left out.", "The level's depth is from the crystal's own cell, and the screening part from two runs of the supercell with the same settings, with the hole and without. There the hole's atom is a species of its own, and the others may have softer PAW files.", "The reference was calculated at its measured structure.", "The remaining notes are on the crystal's structure and ground state.", "r²SCAN puts the magnetic metals Cr, Fe and Co too low in energy beside many of their compounds, so one that has been made can seem unstable, most of all where that element is among its competing phases.", "r²SCAN can give a metal moments that are too large, or that the real one lacks, and can choose the wrong order."], "values": {"binding_energy_from_the_fermi_level_eV": 72.55, "binding_energy_shift_eV": -0.15, "initial_state_part_eV": -0.32, "screening_part_eV": 0.17, "binding_energy_from_the_fermi_level_by_site_eV": {"Al1": 72.49, "Al2": 72.55, "Al3": 72.66, "Al4": 72.8, "Al5": 72.4}, "binding_energy_shift_by_site_eV": {"Al1": -0.21, "Al2": -0.15, "Al3": -0.04, "Al4": 0.09, "Al5": -0.3}, "initial_state_part_by_site_eV": {"Al1": -0.33, "Al2": -0.27, "Al3": -0.24, "Al4": -0.08, "Al5": -0.49}, "screening_part_by_site_eV": {"Al1": 0.12, "Al2": 0.12, "Al3": 0.2, "Al4": 0.18, "Al5": 0.19}, "counted_from": "the Fermi level", "reference_counted_from": "the Fermi level"}, "structure": {"cell": {"a": 8.72, "b": 7.449, "c": 6.405}, "sites": [["Mn", "2a", 0, 0, 0], ["Fe", "2b", 0.5, 0, 0.0773], ["Al", "4c", 0.1507, 0, 0.6819], ["Al", "4c", 0.3488, 0, 0.3909], ["Al", "4d", 0, 0.1827, 0.3279], ["Al", "4e", 0.5, 0.1828, 0.7484], ["Al", "8f", 0.2513, 0.1752, 0.0359]], "relaxed_in": "r²SCAN", "starting_structure": "a calculated one from the Materials Project"}, "ground_state": {"method": "r²SCAN", "program": "our DFT code", "energy_above_hull_meV_per_atom": 8, "magnetic_order": "antiferromagnetic"}, "run_times": {"this_property": ["VASP, r²SCAN ground state with its core levels, 2 runs: 12 s (1 atom, 23×23×23 k-mesh) and 26 min (28 atoms, 240 k-points, spin-polarised) on 16 vCPUs (AMD EPYC).", "VASP, r²SCAN ΔSCF core-level binding energy from a ground state and a core-hole run, 6 runs: from 77 s (27 atoms, 4×4×4 k-mesh) to 40 min (56 atoms, 32 k-points, spin-polarised) on 16 vCPUs (AMD EPYC), summing to 2.5 h.", "Together these used 48 vCPU-hours.", "Its runs, timed or not, include those on its reference."]}}